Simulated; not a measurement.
{"formula": "FeSiO3", "space_group": "C2/c", "property": "magnetic ordering temperature, exchange couplings and magnons", "method": {"name": "r²SCAN+U (U = 2.5 eV on Fe) fit to collinear orders' energies, with a classical Monte Carlo", "program": "The DFT code and UppASD 6.0.2", "known_error": "On oxides and fluorides with a U it was mostly too low, and came within a quarter of the measured ordering temperature for 7 of 9 in our first test but only 1 of 11 in a second, where it gave 0.1 to 2 times the measured one, and it was far too high for a ferromagnetic iodide."}, "notes": ["The couplings are from the energies of collinear orders, with the relaxed crystal held. 26 runs were made, in cells of up to 40 atoms. The k-meshes have 24 to 45 points.", "The magnons are from linear spin-wave theory without anisotropy.", "The Curie–Weiss temperature is much rougher than an ordering temperature, and can have the wrong sign where couplings compete.", "A coupling's neighbours are the number of such pairs that an atom of its first site has, on average.", "With the same couplings, quantum spins S would have mean-field and Curie–Weiss temperatures (S + 1)/S times as large as these classical ones.", "With a U the couplings and magnons may still be too strong. Classical spins order too low, which can hide that in the temperature.", "An element's sites are numbered as they come in the structure.", "The remaining notes are on the crystal's structure and ground state.", "The measured crystal that matches it was made under high pressure, and may be only metastable at normal pressure.", "In our tests on oxides, the gap in r²SCAN with a U missed measured ones by 0.5 eV on average, and was about as often too wide as too narrow.", "r²SCAN+U can choose the wrong magnetic order, or give one to a crystal that really has none."], "caution": "The crystal's structure or ground state is in some doubt; see the notes after the results.", "structure": {"cell": {"a": 9.73, "b": 9.161, "c": 5.284, "beta": 108.61}, "sites": [["Fe", "4e", 0, 0.0966, 0.25], ["Fe", "4e", 0, 0.7451, 0.25], ["Si", "8f", 0.1994, 0.4145, 0.2381], ["O", "8f", 0.1206, 0.2615, 0.1305], ["O", "8f", 0.1246, 0.0865, 0.6598], ["O", "8f", 0.145, 0.4715, 0.4844]], "relaxed_in": "r²SCAN+U (U = 2.5 eV on Fe)", "starting_structure": "a calculated one from the Materials Project"}, "values": {"neel_temperature_K": 25, "mean_field_temperature_K": 46, "curie_weiss_temperature_K": 32, "model_keeps_the_order": true, "magnon_bandwidth_meV": 11, "fastest_magnon_speed_km_per_s": 0.65, "slowest_magnon_speed_km_per_s": 0.46, "mean_spins_with_what_they_induce_μB": {"Fe1": 4.0, "Fe2": 4.0}, "chief_couplings": [{"pair": "Fe1–Fe2", "distance_Å": 3.01, "neighbours": 2, "spins": "parallel", "J_meV": 2.4}, {"pair": "Fe1–Fe2", "distance_Å": 3.22, "neighbours": 1, "spins": "parallel", "J_meV": 1.77}, {"pair": "Fe1–Fe2", "distance_Å": 5.68, "neighbours": 2, "spins": "opposed", "J_meV": -0.31}, {"pair": "Fe1–Fe2", "distance_Å": 5.94, "neighbours": 1, "spins": "parallel", "J_meV": -0.05}, {"pair": "Fe1–Fe2", "distance_Å": 6.09, "neighbours": 2, "spins": "opposed", "J_meV": -0.03}, {"pair": "Fe1–Fe2", "distance_Å": 6.19, "neighbours": 2, "spins": "parallel", "J_meV": -0.03}, {"pair": "Fe1–Fe1", "distance_Å": 3.18, "neighbours": 2, "spins": "parallel", "J_meV": 3.19}, {"pair": "Fe1–Fe1", "distance_Å": 5.28, "neighbours": 2, "spins": "parallel", "J_meV": 0.1}, {"pair": "Fe1–Fe1", "distance_Å": 5.51, "neighbours": 2, "spins": "opposed", "J_meV": -0.35}, {"pair": "Fe1–Fe1", "distance_Å": 6.68, "neighbours": 4, "spins": "opposed", "J_meV": -0.06}, {"pair": "Fe2–Fe2", "distance_Å": 4.74, "neighbours": 2, "spins": "opposed", "J_meV": -0.14}, {"pair": "Fe2–Fe2", "distance_Å": 5.21, "neighbours": 2, "spins": "parallel", "J_meV": 0.08}, {"pair": "Fe2–Fe2", "distance_Å": 5.28, "neighbours": 2, "spins": "parallel", "J_meV": -0.28}, {"pair": "Fe2–Fe2", "distance_Å": 5.37, "neighbours": 2, "spins": "parallel", "J_meV": 0.04}, {"pair": "Fe2–Fe2", "distance_Å": 6.23, "neighbours": 2, "spins": "opposed", "J_meV": -0.07}]}, "measured": ["Measured on Fe2Si2O6 (orthoferrosilite, orthorhombic pyroxene, Pbca): Curie-Weiss temperature 30 K.", "Measured on Fe2Si2O6 (orthoferrosilite, Pbca): Curie-Weiss temperature 27.4 K.", "Measured on FeSiO3 (orthopyroxene, Pbca): Néel temperature 37 K (Mössbauer spectroscopy).", "Measured on FeSiO3 (pyroxene): Néel temperature 40 K.", "Measured on FeSiO3 (ferrosilite, Pbca): Néel temperature -233 °C."], "ground_state": {"method": "r²SCAN+U", "program": "dft", "energy_above_hull_meV_per_atom": 3, "magnetic_order": "antiferromagnetic"}, "notes_on_the_results": {"notes": ["They are fitted to E = −Σ J e·e over pairs of unit vectors, so a positive J favours parallel spins. There are 16 couplings, out to 6.7 Å, which take in those of longer bonds. Of the couplings, 1 is too small to tell from none, and taken as none. The fit misses the energies by 0.01 meV per spin, where those energies span 9.3 meV per spin.", "All of one atom's couplings add up to: Fe1 +14.7, Fe2 +7.25 meV. In such a sum each counts as positive where it favours this order. In the model, parallel spins lie 1.4 meV per spin above this order, with the structure held.", "In the model this order is stable against every small turn, so no spiral, canting or other order lies lower.", "The remaining notes are on the crystal's structure and ground state.", "The crystal's relaxation moved far from the starting structure."]}, "run_times": {"this_property": ["r²SCAN+U single point, 20 runs (40 atoms, spin-polarised): from 11 s to 50 s (both of those: 24 k-points) on 16 vCPUs (AMD EPYC), summing to 6.3 min.", "r²SCAN+U single point, 6 runs (20 atoms, 45 k-points, spin-polarised): 24 to 41 s each on 4 vCPUs (AMD EPYC), summing to 3.4 min.", "UppASD, classical Heisenberg Monte Carlo temperature scan with the model's ground state and spin waves (8 spins and 80 couplings per cell, supercells of some thousands of spins): 25 s on 16 vCPUs (AMD EPYC).", "Together these used 2.0 vCPU-hours."]}}